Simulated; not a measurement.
{"formula": "FeP2O6", "space_group": "C2/c", "property": "refractive index and optical absorption", "method": {"name": "r²SCAN+U by independent particles, moved to HSE06's gap, without excitons, local fields, phonons or spin–orbit coupling", "program": "dft", "known_error": "We have no test on magnets, and in our tests on 54 other crystals with direct gaps over 1.2 eV, it missed the refractive index measured below the gap by 3% on average."}, "notes": ["In a magnet one shift for all transitions is crude, and those within an ion's own shell, which colour many such crystals, are missing.", "The onsets share the error of HSE06's gap. In our tests on 44 magnetic insulators of 3d metals, HSE06 missed the measured gap, mostly an edge of absorption, by 0.7 eV on average, and was usually too wide.", "The remaining notes are on the crystal's structure and ground state.", "In our tests on oxides, the gap in r²SCAN with a U missed measured ones by 0.5 eV on average, and was about as often too wide as too narrow.", "r²SCAN+U can choose the wrong magnetic order, or give one to a crystal that really has none."], "values": {"refractive_index_at_long_wavelengths": 1.64, "electronic_permittivity": 2.7, "refractive_index_at_589_nm": 1.66, "refractive_index_at_589_nm_by_polarisation": {"at 40° from a": 1.64, "along b": 1.66, "at 11° from c": 1.68}, "birefringence_at_long_wavelengths": 0.032, "birefringence_at_589_nm": 0.033, "abbe_number": 64, "onset_of_direct_absorption_at_1_per_μm_eV": 4.6, "onset_above_band_gap_eV": 0.63, "onset_of_direct_absorption_at_10_per_μm_eV": 7.13, "direct_absorption_at_589_nm_per_μm": 0, "efficiency_of_an_ideal_solar_cell_0.5_μm_thick_by_direct_absorption_percent": 0.0}, "structure": {"cell": {"a": 11.972, "b": 8.397, "c": 9.97, "beta": 118.84}, "sites": [["Fe", "4c", 0.25, 0.25, 0], ["Fe", "4e", 0, 0.5501, 0.25], ["P", "8f", 0.0108, 0.2352, 0.4779], ["P", "8f", 0.1942, 0.0056, 0.6974], ["O", "8f", 0.0371, 0.3744, 0.4083], ["O", "8f", 0.0452, 0.2591, 0.9166], ["O", "8f", 0.0777, 0.113, 0.1548], ["O", "8f", 0.1401, 0.1362, 0.5644], ["O", "8f", 0.2029, 0.4197, 0.8187], ["O", "8f", 0.2273, 0.077, 0.8471]], "relaxed_in": "r²SCAN+U (U = 2.5 eV on Fe)", "starting_structure": "a measured one from the Crystallography Open Database"}, "ground_state": {"method": "r²SCAN+U", "program": "dft", "energy_above_hull_meV_per_atom": 0, "magnetic_order": "antiferromagnetic"}, "notes_on_the_results": {"notes": ["Every transition is moved up by 0.69 eV, which makes the least direct gap 3.97 eV, as in HSE06. That is also its band gap.", "The transition across r²SCAN+U's least direct gap is forbidden or nearly so: its Kane energy 2|p|²/m is under 0.01 eV. No transition at that point up to 3.0 eV higher has a mean Kane energy of 1 eV.", "Direct absorption that is under 1 per μm, but can still matter in a thick piece, begins at the least direct gap of 3.97 eV.", "Some polarisation reaches 1 per μm at 4.49 eV, and each has done so by 5.83 eV. But they don't all reach it at once until 6.37 eV.", "Up to 11 eV, the mean ε₂, smoothed, has a peak of 0.84 at 7.8 eV."]}, "run_times": {"this_property": ["HSE06 single point with band energies (72 atoms, 8 k-points, bands at 1 k-point, spin-polarised): 2.7 min on 32 vCPUs (AMD EPYC).", "r²SCAN+U single point with independent-particle optics (72 atoms, 60 k-points, 236 empty bands, spin-polarised): 37 min on 32 vCPUs (AMD EPYC).", "r²SCAN+U single point with independent-particle optics (72 atoms, 60 k-points, 1 k-point for the optics, 147 empty bands, spin-polarised): 6.9 min on 16 vCPUs (AMD EPYC).", "Together these used 23 vCPU-hours."]}}